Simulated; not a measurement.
{"formula": "CsRbSiSe2S", "space_group": "C2/m", "property": "spin–orbit splittings at the band edges", "method": {"name": "r²SCAN with spin–orbit coupling", "program": "dft", "known_error": "In our tests on 11 semiconductors with no atom heavier than tellurium, r²SCAN's split-off energies were typically 5% under the measured ones (in Carrier and Wei, arXiv:cond-mat/0403409), while its gaps are usually too narrow, and its spin splittings have had only one test against measurement (Sakano et al., arXiv:1205.3005)."}, "notes": ["The bands, and so the gap, were made self-consistent with spin–orbit coupling, with no atom moved.", "The crystal has an inversion, which with time reversal keeps every level twofold, so no band's spins are split.", "Coordinates of k are in the reciprocal axes of the conventional cell.", "The remaining notes are on the crystal's structure and ground state.", "The gap in r²SCAN+rVV10 is typically 20 to 30% too narrow, by our tests."], "values": {"r²SCAN_gap_without_the_coupling_eV": 2.93, "r²SCAN_gap_with_the_coupling_eV": 2.92, "valence_top_at": "Γ", "conduction_bottom_at": "zone-boundary point k = (1, 0, −0.5)", "valence_spin_splitting_meV": 0, "valence_spin_splitting_coefficient_α_eV_Å": 0, "conduction_spin_splitting_meV": 0, "conduction_spin_splitting_coefficient_α_eV_Å": 0}, "structure": {"cell": {"a": 13.957, "b": 7.126, "c": 10.135, "beta": 127.42}, "sites": [["Cs", "4i", 0.2093, 0, 0.8199], ["Rb", "4i", 0.4203, 0, 0.6477], ["Si", "4i", 0.1131, 0, 0.1762], ["Se", "4i", 0.1101, 0, 0.3921], ["Se", "4i", 0.2952, 0, 0.2373], ["S", "4g", 0, 0.2273, 0]], "relaxed_in": "r²SCAN+rVV10", "starting_structure": "a calculated one from the Open Quantum Materials Database"}, "ground_state": {"method": "r²SCAN+rVV10", "program": "dft", "energy_above_hull_meV_per_atom": 0, "magnetic_order": "none"}, "notes_on_the_results": {"notes": ["Without the coupling, neither edge is a threefold level that lies clear of the other bands, so no split-off energy is given."]}, "run_times": {"this_property": ["r²SCAN single point, 2 runs (12 atoms): 12 s (30 k-points) and 25 s (108 k-points) on 4 vCPUs (AMD EPYC).", "r²SCAN single point with band energies (12 atoms, 30 k-points, bands at 62 k-points): 9 s on 16 vCPUs (AMD EPYC).", "r²SCAN single point with band energies (12 atoms, 30 k-points, bands at 21 k-points): 11 s on 4 vCPUs (AMD EPYC).", "r²SCAN+SOC single point with band energies (12 atoms, 30 k-points, with a search for the band edges over many further k-points): 17 s on 16 vCPUs (AMD EPYC).", "Together these used 10 vCPU-minutes."]}}